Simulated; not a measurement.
{"formula": "Hf2ZrSe6", "space_group": "C2/m", "property": "electric field gradients and quadrupole couplings", "method": {"name": "r²SCAN+rVV10", "program": "dft", "known_error": "In our tests on 74 crystals, 83 quadrupole couplings of various elements lay typically 10% from the measured ones, and within 25% four times in five, though small ones can be far off."}, "notes": ["The gradients are for atoms at rest. Vzz is the tensor's principal value of largest size. A coupling is the size of eQVzz/h, for the isotope's tabulated quadrupole moment Q (Stone, IAEA, INDC(NDS)-0833, 2021). A site's number counts its element's sites in the structure's order.", "Spin–orbit coupling is left out, which can move the gradients at and beside Hf. In our tests it moved some heavy elements' by next to nothing, and Bi's in Bi₂Se₃ by over half.", "The remaining notes are on the crystal's structure and ground state.", "With spin–orbit coupling a gap in r²SCAN+rVV10 is usually too narrow, so it needn't be nearer the real one than the gap without."], "caution": "The crystal's structure or ground state is in some doubt; see the notes after the results.", "structure": {"cell": {"a": 16.725, "b": 3.766, "c": 7.701, "beta": 105.07}, "sites": [["Hf", "4i", 0.333, 0, 0.6664], ["Zr", "2a", 0, 0, 0], ["Se", "4i", 0.1667, 0, 0.0876], ["Se", "4i", 0.1678, 0, 0.5801], ["Se", "4i", 0.4981, 0, 0.7498]], "relaxed_in": "r²SCAN+rVV10", "starting_structure": "a calculated one from the Alexandria database"}, "values": {"sites": {"Hf": {"Vzz_1e21_V_per_m2": -5.09, "asymmetry": 0.05, "Vzz_axis": "at 51° to its shortest bond (to Se)", "isotope": "177Hf", "quadrupole_coupling_size_MHz": 415, "highest_NQR_line_MHz": 88.9}, "Zr": {"Vzz_1e21_V_per_m2": -2.04, "asymmetry": 0.05, "isotope": "91Zr", "quadrupole_coupling_size_MHz": 8.67, "highest_NQR_line_MHz": 2.6}, "Se1": {"Vzz_1e21_V_per_m2": 0.68, "asymmetry": 0.68}, "Se2": {"Vzz_1e21_V_per_m2": -0.95, "asymmetry": 0.05}, "Se3": {"Vzz_1e21_V_per_m2": 0.44, "asymmetry": 0.43}}}, "ground_state": {"method": "r²SCAN+rVV10", "program": "dft", "energy_above_hull_meV_per_atom": 9, "magnetic_order": "none"}, "notes_on_the_results": {"notes": ["The remaining notes are on the crystal's structure and ground state.", "At its size, the gap in r²SCAN+rVV10 is typically 20 to 40% too narrow, by our tests, and can be under half the real one."]}, "run_times": {"this_property": ["r²SCAN+rVV10 single point with electric field gradients (9 atoms, 160 k-points): 30 s on 4 vCPUs (AMD EPYC)."]}}